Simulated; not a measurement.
{"material": "amorphous SiO₂/largely crystalline HfO₂ with an oxide layer of 75% La and 25% Ac", "family": "dipole layers between amorphous silica and largely crystalline hafnia", "design": {"dopant": "Ac", "codopant": "La", "share": 75}, "added_cations_1e14_per_cm2": {"Ac": 1.81, "La": 5.44}, "method": "Learned potentials made this structure. NEP89 quenched the two films, and PET-MAD relaxed them, and then, with every mass set to 25 u, melted the middle of the stack at 5000 K, held it at 3200 K for 4.5 ps, cooled it to 1400 K in 9 ps and then to 100 K, and relaxed it. r²SCAN at 500 eV (PAW, Γ point, dipole correction) then relaxed it for up to 12 steps, towards 0.12 eV/Å. Atoms tagged 0 stayed where the potentials put them, and those tagged 2 moved as one body. The undoped stacks' and crystalline oxides' values were calculated beforehand in the DFT code, with the same PAW files. A threshold shift is the vacuum step of a blank, which is the same stack with a layer of HfO₂, less this stack's.", "check_against_measurements": "This method missed its check: for six elements, differences between mean shifts were 0.32 V off, where 0.25 was allowed and predicting no change gives 0.44. That supports a large change's direction, and not its size. The other quantities are unchecked. No measured shift was compared for Ac.", "limits": "There is no silicon channel, gate metal or fixed charge, and the layer was put at the interface by hand. The potentials have no explicit long-range electrostatics. PET-MAD's energies favour large dipoles more than r²SCAN's do, so it probably exaggerates differences between layers. The slab's free faces can set its gap. The melt's height is fixed by an assumed volume for each oxide, which the added thickness mostly repeats.", "note": "This is one small glass. Its step scatters from glass to glass by 0.6 to 1.2 V, depending on the layer, so only the mean of many is a prediction. A state's shares are as the DFT code divides it among the atoms, and another division would give other shares.", "zero_of_the_shifts": "The blank only adds HfO₂ to HfO₂, which should shift nothing, yet its vacuum step lies 0.26 ± 0.05 V from that of the stack with no layer, for an unknown cause. So the zero of these shifts is unsure by about that much, and those from the blank were mostly more negative than the measured ones.", "threshold_shift_of_all_cells_V": {"mean": -0.598, "standard_error": 0.068, "cells": 128, "mean_from_the_stack_with_no_layer": -0.333}, "r2SCAN": {"vacuum_step_hafnia_less_silica_eV": -0.276, "slab_gap_eV": 4.137, "highest_filled_state_shares": {"Si": 0.0, "O": 0.94, "Hf": 0.04, "La": 0.01, "Ac": 0.0}, "lowest_empty_state_shares": {"Si": 0.1, "O": 0.59, "Hf": 0.05, "La": 0.19, "Ac": 0.07}, "threshold_shift_V": -1.699, "largest_force_left_eV_per_angstrom": 0.103, "dopants": {"Ac": {"effective_coordination_number": 4.22, "oxygen_bond_angstrom": 2.469, "share_of_its_oxygens_on_Si": 0.12, "share_of_its_oxygens_on_Hf": 0.62}, "La": {"effective_coordination_number": 5.2, "oxygen_bond_angstrom": 2.428, "share_of_its_oxygens_on_Si": 0.36, "share_of_its_oxygens_on_Hf": 0.55}}, "Si_O_Si_bridges": 44, "oxygens_on_one_Si": 8, "O_O_bonds": 0}, "structure_from_the_learned_potentials": {"cell_angstrom": [10.5, 10.5, 30.0], "elements": "Si Si O O O Si O Si Si O O Si O O Si O O O O O O Si O O Si Si Si Si O O O Si O O O O Si O Si O O O O O Si O O O Si O O Si O Si O O Si O O O Si O Si O O O O O Si O Si O O O O Hf O Hf O Hf O O Hf O Hf Hf O O Hf O O O Hf O Hf O Hf O O O Hf O Hf O Hf Hf O Hf O O O O O O O O O O O O Hf O O O O Hf Hf O O Hf O O O Hf Hf Hf O Hf O O Hf O O O O O O O O La O O O La Ac O O La La O O La La Ac", "tags": "01101100010001111011011010111101100111011111110010010011101000001100010021211111222212222112121221111122111221211121212122121212122221222111221111111111111111111111", "positions_angstrom": [[5.265, 9.789, 6.403], [7.6, 5.732, 9.477], [8.171, 5.624, 16.147], [4.364, 3.748, 6.807], [8.697, 5.24, 10.587], [4.216, 3.9, 15.142], [2.082, 4.79, 7.458], [4.171, 7.804, 8.416], [0.012, 1.104, 7.13], [3.944, 9.744, 11.998], [4.382, 6.175, 8.135], [0.307, 8.926, 6.138], [2.952, 1.602, 7.612], [8.226, 2.381, 12.856], [8.888, 9.266, 11.34], [9.791, 3.961, 14.133], [6.335, 0.651, 12.851], [5.263, 8.869, 7.78], [10.314, 3.384, 11.528], [7.828, 8.351, 12.205], [6.665, 4.502, 8.928], [4.018, 8.182, 11.577], [1.786, 2.93, 9.365], [0.81, 10.486, 6.241], [0.549, 10.481, 13.286], [8.231, 9.89, 6.375], [1.864, 5.927, 12.269], [6.803, 7.055, 12.034], [4.838, 3.825, 13.593], [1.663, 0.367, 12.202], [0.596, 0.721, 8.628], [7.361, 1.351, 11.879], [10.451, 1.489, 13.597], [3.448, 6.298, 5.767], [4.139, 8.991, 5.476], [7.284, 6.068, 13.178], [3.109, 0.58, 11.6], [6.935, 2.391, 10.712], [2.056, 1.378, 8.946], [2.774, 7.291, 12.111], [9.263, 8.431, 9.985], [1.012, 9.767, 14.623], [6.698, 6.693, 10.444], [8.297, 0.248, 11.09], [10.211, 4.681, 10.536], [3.698, 2.01, 12.04], [1.498, 8.148, 5.347], [10.365, 4.466, 8.934], [9.786, 2.841, 12.966], [6.758, 9.815, 5.716], [2.825, 8.132, 7.558], [5.966, 3.335, 9.852], [8.307, 6.558, 8.227], [2.994, 7.885, 5.95], [4.089, 8.035, 9.99], [2.931, 0.545, 9.992], [4.049, 3.589, 12.196], [8.932, 0.849, 6.766], [10.065, 9.436, 12.457], [9.318, 9.075, 5.449], [3.603, 5.219, 7.028], [0.397, 2.699, 7.019], [4.455, 2.186, 7.414], [5.073, 0.924, 6.577], [4.929, 4.032, 10.9], [0.773, 5.793, 11.058], [5.297, 2.321, 8.813], [10.45, 8.149, 7.556], [1.056, 3.74, 8.128], [5.322, 7.667, 12.409], [9.045, 8.014, 8.386], [8.076, 9.159, 7.808], [2.08, 5.699, 24.593], [5.542, 9.731, 20.942], [9.076, 5.699, 24.59], [9.394, 6.877, 17.511], [3.953, 4.547, 19.043], [3.756, 6.044, 20.448], [0.172, 7.7, 18.891], [7.202, 0.477, 20.532], [9.069, 2.889, 24.649], [2.075, 0.448, 24.599], [0.327, 1.74, 24.227], [0.331, 0.487, 22.644], [9.03, 3.494, 18.964], [9.083, 9.578, 23.13], [9.081, 0.45, 24.601], [0.326, 3.213, 22.841], [3.828, 6.988, 24.226], [5.548, 3.721, 16.09], [5.646, 8.192, 16.948], [5.578, 8.138, 24.653], [7.423, 6.024, 20.482], [5.574, 0.448, 24.586], [2.017, 8.602, 19.104], [7.336, 0.481, 22.643], [2.079, 4.326, 23.122], [8.97, 4.52, 20.914], [1.99, 4.637, 20.845], [2.266, 1.822, 20.802], [5.623, 3.241, 19.55], [2.083, 8.869, 17.089], [9.074, 4.324, 23.124], [7.314, 5.735, 22.643], [0.158, 6.167, 20.513], [3.89, 0.608, 20.526], [0.846, 10.45, 18.722], [5.571, 4.328, 23.126], [2.08, 2.891, 24.65], [10.15, 5.193, 18.676], [2.078, 8.141, 24.652], [9.155, 2.744, 17.083], [2.12, 9.792, 20.932], [5.559, 1.777, 20.916], [7.333, 8.459, 22.841], [0.047, 2.476, 19.747], [5.573, 5.696, 24.604], [7.068, 9.919, 18.809], [3.816, 0.479, 22.638], [9.123, 10.38, 20.827], [5.579, 9.57, 23.122], [5.571, 2.889, 24.65], [1.985, 7.125, 20.638], [3.829, 8.455, 22.833], [0.377, 6.383, 16.136], [3.823, 1.739, 24.219], [2.282, 3.229, 19.379], [3.825, 3.203, 22.825], [5.597, 4.564, 21.03], [7.327, 6.988, 24.228], [0.331, 8.459, 22.831], [0.333, 5.736, 22.638], [7.321, 3.209, 22.831], [0.5, 0.694, 20.536], [0.331, 6.992, 24.221], [2.08, 9.577, 23.124], [3.832, 5.732, 22.642], [5.491, 8.577, 18.928], [3.989, 2.026, 18.905], [8.921, 8.39, 16.227], [7.324, 1.742, 24.222], [9.083, 8.139, 24.653], [3.538, 5.352, 15.506], [7.522, 2.081, 19.339], [7.605, 7.04, 18.593], [9.006, 7.119, 20.947], [1.64, 2.856, 17.574], [3.952, 9.909, 15.235], [3.705, 7.328, 18.825], [7.678, 3.028, 15.344], [7.446, 0.758, 15.778], [1.113, 6.165, 13.659], [3.879, 9.902, 18.864], [2.432, 7.864, 15.255], [8.987, 10.48, 17.402], [5.63, 7.061, 20.378], [7.079, 4.544, 18.848], [2.875, 0.659, 16.805], [1.148, 4.184, 15.846], [2.747, 4.562, 12.243], [3.092, 2.75, 15.303], [9.308, 6.634, 14.288], [6.022, 5.931, 17.056], [6.136, 9.632, 14.708]]}, "structure_after_r2SCAN": {"cell_angstrom": [10.5, 10.5, 30.0], "elements": "Si Si O O O Si O Si Si O O Si O O Si O O O O O O Si O O Si Si Si Si O O O Si O O O O Si O Si O O O O O Si O O O Si O O Si O Si O O Si O O O Si O Si O O O O O Si O Si O O O O Hf O Hf O Hf O O Hf O Hf Hf O O Hf O O O Hf O Hf O Hf O O O Hf O Hf O Hf Hf O Hf O O O O O O O O O O O O Hf O O O O Hf Hf O O Hf O O O Hf Hf Hf O Hf O O Hf O O O O O O O O La O O O La Ac O O La La O O La La Ac", "tags": "01101100010001111011011010111101100111011111110010010011101000001100010021211111222212222112121221111122111221211121212122121212122221222111221111111111111111111111", "positions_angstrom": [[5.265, 9.789, 6.403], [7.58, 5.741, 9.458], [7.888, 5.6, 15.936], [4.364, 3.748, 6.807], [8.676, 5.277, 10.572], [4.022, 3.794, 15.094], [2.082, 4.79, 7.458], [4.171, 7.804, 8.416], [0.012, 1.104, 7.13], [3.942, 9.729, 11.984], [4.382, 6.175, 8.135], [0.307, 8.926, 6.138], [2.952, 1.602, 7.612], [8.165, 2.322, 12.755], [8.851, 9.228, 11.313], [9.674, 3.95, 13.995], [6.201, 0.665, 12.527], [5.263, 8.869, 7.78], [10.273, 3.353, 11.439], [7.712, 8.359, 12.12], [6.665, 4.502, 8.928], [3.954, 8.174, 11.558], [1.798, 2.932, 9.352], [0.81, 10.486, 6.241], [0.472, 10.444, 13.247], [8.231, 9.89, 6.375], [1.842, 5.912, 12.242], [6.722, 7.035, 11.953], [4.797, 3.718, 13.604], [1.601, 0.156, 12.126], [0.596, 0.721, 8.628], [7.36, 1.327, 11.706], [10.428, 1.48, 13.427], [3.448, 6.298, 5.767], [4.139, 8.991, 5.476], [7.231, 6.006, 13.03], [3.046, 0.532, 11.598], [7.132, 2.392, 10.504], [2.056, 1.378, 8.946], [2.691, 7.318, 12.077], [9.276, 8.389, 9.979], [0.866, 9.851, 14.651], [6.632, 6.714, 10.357], [8.359, 0.224, 10.999], [10.178, 4.689, 10.52], [3.524, 1.992, 12.063], [1.498, 8.148, 5.347], [10.365, 4.466, 8.934], [9.711, 2.813, 12.863], [6.758, 9.815, 5.716], [2.825, 8.132, 7.558], [6.016, 3.311, 9.831], [8.307, 6.558, 8.227], [2.994, 7.885, 5.95], [4.047, 8.046, 9.973], [2.925, 0.534, 9.981], [4.019, 3.533, 12.19], [8.932, 0.849, 6.766], [9.974, 9.34, 12.49], [9.318, 9.075, 5.449], [3.603, 5.219, 7.028], [0.397, 2.699, 7.019], [4.455, 2.186, 7.414], [5.073, 0.924, 6.577], [4.996, 3.9, 10.946], [0.751, 5.788, 11.035], [5.297, 2.321, 8.813], [10.45, 8.149, 7.556], [1.056, 3.74, 8.128], [5.24, 7.606, 12.371], [9.045, 8.014, 8.386], [8.076, 9.159, 7.808], [1.691, 5.612, 24.289], [5.17, 9.665, 20.647], [8.687, 5.612, 24.286], [9.004, 6.864, 17.306], [3.567, 4.477, 18.751], [3.381, 5.959, 20.159], [-0.219, 7.709, 18.665], [6.815, 0.425, 20.213], [8.68, 2.802, 24.345], [1.686, 0.361, 24.295], [-0.062, 1.653, 23.923], [-0.058, 0.4, 22.339], [8.678, 3.462, 18.72], [8.694, 9.491, 22.826], [8.692, 0.363, 24.297], [-0.063, 3.126, 22.537], [3.439, 6.902, 23.921], [5.263, 3.508, 16.128], [5.153, 8.086, 16.622], [5.188, 8.052, 24.348], [7.02, 5.97, 20.209], [5.184, 0.361, 24.282], [1.661, 8.534, 18.865], [6.947, 0.394, 22.339], [1.69, 4.239, 22.818], [8.602, 4.465, 20.641], [1.609, 4.573, 20.561], [1.9, 1.757, 20.546], [5.253, 3.175, 19.202], [1.772, 8.774, 16.879], [8.684, 4.237, 22.819], [6.925, 5.648, 22.339], [-0.218, 6.129, 20.25], [3.523, 0.544, 20.226], [0.546, 10.44, 18.429], [5.182, 4.241, 22.822], [1.691, 2.804, 24.346], [9.782, 5.177, 18.416], [1.689, 8.054, 24.347], [8.876, 2.74, 16.842], [1.734, 9.726, 20.651], [5.187, 1.726, 20.585], [6.943, 8.372, 22.536], [-0.316, 2.427, 19.494], [5.184, 5.61, 24.3], [6.634, 9.907, 18.478], [3.427, 0.392, 22.334], [8.748, 10.353, 20.451], [5.19, 9.483, 22.818], [5.182, 2.802, 24.346], [1.62, 7.06, 20.381], [3.44, 8.368, 22.528], [0.061, 6.408, 15.99], [3.434, 1.652, 23.915], [1.912, 3.15, 19.122], [3.436, 3.116, 22.52], [5.214, 4.476, 20.716], [6.938, 6.901, 23.923], [-0.058, 8.372, 22.526], [-0.057, 5.649, 22.334], [6.932, 3.122, 22.527], [0.138, 0.642, 20.252], [-0.058, 6.905, 23.917], [1.691, 9.49, 22.82], [3.443, 5.645, 22.337], [5.138, 8.5, 18.641], [3.595, 1.951, 18.621], [8.562, 8.355, 15.947], [6.934, 1.655, 23.917], [8.694, 8.052, 24.349], [3.485, 5.316, 15.403], [7.177, 2.04, 19.042], [7.168, 7.068, 18.342], [8.613, 7.058, 20.665], [1.268, 2.78, 17.322], [3.681, 9.9, 15.029], [3.332, 7.243, 18.556], [7.432, 3.084, 15.117], [7.224, 0.821, 15.497], [1.091, 6.116, 13.63], [3.519, 9.823, 18.592], [2.491, 7.797, 15.193], [8.703, 10.522, 17.182], [5.237, 7.004, 20.13], [6.744, 4.522, 18.594], [2.44, 0.603, 16.532], [0.889, 4.243, 15.693], [2.791, 4.597, 12.16], [2.801, 2.761, 15.09], [9.194, 6.79, 14.152], [5.701, 5.875, 16.781], [5.908, 9.674, 14.485]]}, "run_times": ["melt and quench of 2 cells with the learned potential PET-MAD, 64 runs (164 atoms): 1,995 to 6,386 s each on 4 vCPUs (AMD EPYC, Intel Xeon).", "r²SCAN relaxation, 128 runs (164 atoms): 280 to 3,078 s each on 16 vCPUs (AMD EPYC, Intel Xeon).", "HSE06 single point, 4 runs (164 atoms): 790 to 1,304 s each on 16 vCPUs (AMD EPYC, Intel Xeon)."]}